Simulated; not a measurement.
{"formula": "PdAu2F6", "space_group": "P-1", "property": "effective masses", "method": {"name": "r²SCAN+rVV10 without spin–orbit coupling or phonons, as the bare bands' conductivity masses, averaged over each edge's carriers at 300 K", "program": "The DFT code and BoltzTraP2 26.3.1"}, "notes": ["A carrier's mass is the harmonic mean over directions.", "The distance to the next band is the least at one k-point, among the states within 0.1 eV of the edge.", "Spin–orbit coupling on its heavy atoms can change the masses markedly.", "Coordinates of k are in the reciprocal axes of the conventional cell."], "caution": "Some of these results are doubtful; see the notes after them.", "values": {"electron_mass_mₑ": 1.7, "electron_masses_by_direction_mₑ": {"at 3° from [1−1−1]": 0.76, "at 25° from the normal to the ac plane": 3.2, "at 23° from [101]": 12}, "electron_mass_within_layers_mₑ": 1.2, "electron_density_of_states_mass_mₑ": 4.2, "effective_density_of_conduction_states_at_300_K_per_cm3": 2.2e+20, "conduction_bottom_at": "near k = (0.18, 0.05, −0.36)", "distance_to_the_next_conduction_band_eV": 1.28, "hole_mass_mₑ": 7.4, "hole_masses_by_direction_mₑ": {"at 5° from [110]": 3.9, "at 11° from [10−1]": 9.6, "at 21° from [1−11]": 22}, "hole_mass_within_layers_mₑ": 7.2, "hole_density_of_states_mass_mₑ": 6.8, "effective_density_of_valence_states_at_300_K_per_cm3": 4.5e+20, "valence_top_at": "Γ", "distance_to_the_next_valence_band_eV": 0.44}, "structure": {"cell": {"a": 4.407, "b": 4.638, "c": 6.352, "alpha": 75.46, "beta": 91.36, "gamma": 90.79}, "sites": [["Pd", "1a", 0, 0, 0], ["Au", "2i", 0.4215, 0.5895, 0.6621], ["F", "2i", 0.0682, 0.3106, 0.7228], ["F", "2i", 0.2401, 0.139, 0.379], ["F", "2i", 0.3252, 0.7474, 0.9416]], "relaxed_in": "r²SCAN+rVV10", "starting_structure": "a calculated one from the Alexandria database"}, "ground_state": {"method": "r²SCAN+rVV10", "program": "dft", "energy_above_hull_meV_per_atom": 50, "magnetic_order": "none"}, "notes_on_the_results": {"notes": ["HSE06 puts the conduction bottom at zone-boundary point k = (0, 0, 0.5), so the electrons' masses may differ from these.", "The gap of these bands, 0.50 eV, is well under HSE06's with spin–orbit coupling, 1.91, so their edges may be other states than the real ones, or have other shapes.", "The remaining notes are on the crystal's structure and ground state.", "In r²SCAN+rVV10, a gap as narrow as this crystal's is often half the real one, or less."], "on_the_method": {"known_error": "We have no test on bands as narrow as its holes', whose masses depend strongly on the functional, and whose real carriers often hop as small polarons."}}, "run_times": {"this_property": ["r²SCAN+rVV10 single point with band energies, 6 runs (9 atoms, 192 k-points): from 8 s (bands at 1 k-point) to 14 s (bands at 211 k-points) on 16 vCPUs (AMD EPYC), summing to 65 s.", "BoltzTraP2, band interpolation and Boltzmann transport (9 atoms, 2 bands, 730 irreducible k-points): 18 s on 4 vCPUs (Intel Xeon).", "Together these used 19 vCPU-minutes."]}}